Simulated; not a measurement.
{"formula": "Li2BaP2O7", "space_group": "C2/c", "property": "refractive index and optical absorption", "method": {"name": "r²SCAN by independent particles, moved to HSE06's gap, without excitons, local fields, phonons or spin–orbit coupling", "program": "dft", "known_error": "In our tests on 54 crystals with direct gaps over 1.2 eV, it missed the refractive index measured below the gap by 3% on average, while Abbe numbers were about a quarter too high, and absorption near the edge was often only half the measured."}, "notes": ["The onsets share the error of HSE06's gap. In our tests on 19 crystals other than halides to which it gave over 6 eV, HSE06 missed the measured gap, mostly an edge of absorption, by 0.65 eV on average, and was usually too narrow.", "The remaining notes are on the crystal's structure and ground state.", "The gap in r²SCAN is typically 20 to 30% too narrow, by our tests."], "structure": {"cell": {"a": 7.095, "b": 12.13, "c": 13.855, "beta": 90.73}, "sites": [["Li", "4e", 0, 0.232, 0.25], ["Li", "4e", 0, 0.7665, 0.25], ["Li", "8f", 0.036, 0.2332, 0.5095], ["Ba", "8f", 0.1833, 0.0268, 0.1206], ["P", "8f", 0.1788, 0.3948, 0.62], ["P", "8f", 0.2184, 0.3686, 0.1348], ["O", "8f", 0.0041, 0.3248, 0.6348], ["O", "8f", 0.0857, 0.274, 0.1118], ["O", "8f", 0.0895, 0.4806, 0.1219], ["O", "8f", 0.1224, 0.1138, 0.9362], ["O", "8f", 0.1732, 0.1107, 0.3002], ["O", "8f", 0.2173, 0.1352, 0.7603], ["O", "8f", 0.2387, 0.1258, 0.4789]], "relaxed_in": "r²SCAN", "starting_structure": "a measured one from the Crystallography Open Database"}, "values": {"refractive_index_at_long_wavelengths": 1.62, "electronic_permittivity": 2.63, "refractive_index_at_589_nm": 1.63, "refractive_index_at_589_nm_by_polarisation": {"along b": 1.62, "at 4° from a": 1.63, "nearly perpendicular to the ab plane": 1.64}, "birefringence_at_long_wavelengths": 0.017, "birefringence_at_589_nm": 0.018, "abbe_number": 78, "onset_of_direct_absorption_at_1_per_μm_eV": 8.14, "onset_above_band_gap_eV": 0.71, "onset_of_direct_absorption_at_10_per_μm_eV": 8.89, "direct_absorption_at_589_nm_per_μm": 0, "efficiency_of_an_ideal_solar_cell_0.5_μm_thick_by_direct_absorption_percent": 0.0}, "ground_state": {"method": "r²SCAN", "program": "dft", "energy_above_hull_meV_per_atom": 0, "magnetic_order": "none"}, "notes_on_the_results": {"notes": ["Every transition is moved up by 1.12 eV, which makes the least direct gap 7.56 eV, as in HSE06. The band gap in HSE06 is 7.43 eV, and without phonons nothing is absorbed between the two.", "The transition across r²SCAN's least direct gap, at Γ, is forbidden or nearly so: its Kane energy 2|p|²/m is under 0.01 eV. The first transition at that point whose mean Kane energy is 1 eV or more lies 0.93 eV higher.", "Direct absorption that is under 1 per μm, but can still matter in a thick piece, begins at the least direct gap of 7.56 eV.", "The polarisations' onsets lie close together: their spread, from where one reaches 1 per μm to where all do, is 0.07 eV.", "Up to 15 eV, the mean ε₂, smoothed by 0.1 eV, has peaks of 3.1 at 10.5 eV and 2.9 at 13.1 eV."]}, "run_times": {"this_property": ["HSE06 single point with band energies (48 atoms, 12 k-points, bands at 3 k-points): 39 s on 16 vCPUs (AMD EPYC).", "r²SCAN single point with independent-particle optics (48 atoms, 32 k-points, 16-point k-mesh for the optics, 297 bands, k·p interpolation between the k-points): 57 s on 16 vCPUs (AMD EPYC).", "r²SCAN single point with independent-particle optics (48 atoms, 32 k-points, 1 k-point for the optics, 113 empty bands): 24 s on 16 vCPUs (AMD EPYC).", "Together these used 32 vCPU-minutes."]}}